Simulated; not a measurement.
{"formula": "CaRh2Sb2", "space_group": "P4/nmm", "property": "magnetic moments under pressure", "method": {"name": "r²SCAN, from cells of slightly less and more volume with the shape and atoms relaxed, at 0 K", "program": "dft", "known_error": "In our tests of r²SCAN on three strongly magnetic metals, the net moment's fall with pressure was within 12% of the measured one in two of them, but three times too small in YFe₂, and in 29 crystals whose d ln m/d ln V was 1 or more, another meta-GGA found no magnetic order in half, and typically differed by a factor of two in the rest."}, "notes": ["The values leave out spin–orbit coupling."], "caution": "Some of these results are doubtful; see the notes after them.", "structure": {"origin_choice": 2, "cell": {"a": 4.48, "c": 10.608}, "sites": [["Ca", "2c", 0.25, 0.25, 0.2459], ["Rh", "2a", 0.75, 0.25, 0], ["Rh", "2c", 0.25, 0.25, 0.6266], ["Sb", "2b", 0.75, 0.25, 0.5], ["Sb", "2c", 0.25, 0.25, 0.8697]], "relaxed_in": "r²SCAN", "starting_structure": "a calculated one, made by putting other elements into a structure from the Materials Project or the Crystallography Open Database and relaxing it with the learned potential PET-OMat"}, "values": {"log_moment_slope_with_log_volume": null, "hydrostatic_bulk_modulus_GPa": 103}, "ground_state": {"method": "r²SCAN", "program": "dft", "energy_above_hull_meV_per_atom": 44, "magnetic_order": "antiferromagnetic", "kind_of_order_is_decided_in_this_method": false}, "notes_on_the_results": {"notes": ["With 2% less and more volume (steps of 0.02 in ln V), and the shape and atoms relaxed, in the same magnetic order, the pressure changes by +2.10 and −2.01 GPa, which is a bulk modulus of 103 GPa. Each 1% of volume changes a by 0.46% and c by 0.07%.", "The integral of the spin density's size, which is 0.07 μB per atom, changes by −27.44% when squeezed and by +13.02% when stretched. Those make no single slope, as where the spin state changes. The squeezed side alone gives a d ln m/d ln V of 13.72 and the stretched side 6.51, and neither counts as a result.", "Its elastic constants didn't settle whether the structure is mechanically stable, and these results are for it with its symmetry kept.", "The remaining notes are on the crystal's structure and ground state.", "The magnetic order is undecided, since the lowest states are too close to rank with confidence. DFT often gives a metal weak moments that the real one lacks, so this one's may not be real."]}, "run_times": {"this_property": ["r²SCAN relaxation in a fixed cell, 7 runs (20 atoms, 256 k-points, spin-polarised): from 25 s to 71 s (both of those: 2 steps) on 16 vCPUs, summing to 5.8 min."]}}